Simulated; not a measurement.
{"formula": "Sr2Ag2TeSF2", "space_group": "P4mm", "property": "infrared spectrum", "method": {"name": "r²SCAN, from the harmonic vibrations at Γ and the Born charges", "program": "dft", "known_error": "In our tests of r²SCAN on 200 measured infrared and Raman lines of 41 crystals, half of the frequencies were within 1.6% and nine in ten within 7%, soft ones worst, but no intensity was compared with a measurement."}, "notes": ["By symmetry, the optical modes are 2B1, seen in Raman spectra alone; and 5A1 + 7E, seen in both Raman and infrared spectra.", "Only a few kinds of bond are examined in naming a mode's motion, so it may also stretch others.", "The lines are at their harmonic, transverse frequencies. Stability away from Γ wasn't calculated. Intensities are areas, averaged over directions and for a mole of the formula as it's written. A relative one has the largest as 100, and is null where symmetry forbids the line. Brackets give the direction of the field that is absorbed. Only the main shares of the kinetic energy are given.", "The values leave out spin–orbit coupling.", "The remaining notes are on the crystal's structure and ground state.", "r²SCAN puts Cu's and Ag's filled d levels too high, so such a compound's gap is typically 0.6 to 1.1 eV too narrow, and can close.", "With spin–orbit coupling a gap in r²SCAN is usually too narrow, so it needn't be nearer the real one than the gap without."], "structure": {"cell": {"a": 4.198, "c": 9.432}, "sites": [["Ag", "2c", 0.5, 0, 0], ["Sr", "1a", 0, 0, 0.32], ["Sr", "1b", 0.5, 0.5, 0.6077], ["Te", "1a", 0, 0, 0.7892], ["S", "1b", 0.5, 0.5, 0.181], ["F", "2c", 0.5, 0, 0.4672]], "relaxed_in": "r²SCAN", "starting_structure": "a calculated one from the Open Quantum Materials Database"}, "values": {"infrared_active_lines": 12, "strongest_line_cm-1": 220, "its_intensity_km_per_mol": 539, "total_intensity_km_per_mol": 2174, "highest_polar_longitudinal_frequency_cm-1": 359, "lines": [{"frequency_cm-1": 42, "symmetry": "E (⊥ c)", "relative_intensity": 6, "raman_active": true, "kinetic_energy": "Ag 62%, Sr 25%"}, {"frequency_cm-1": 67, "symmetry": "B1", "relative_intensity": null, "raman_active": true, "kinetic_energy": "Ag 100%"}, {"frequency_cm-1": 75, "symmetry": "E (⊥ c)", "relative_intensity": 3, "raman_active": true, "kinetic_energy": "Ag 39%, Te 33%, Sr 22%"}, {"frequency_cm-1": 88, "symmetry": "A1 (∥ c)", "relative_intensity": 8, "raman_active": true, "kinetic_energy": "Sr 57%, Ag 28%"}, {"frequency_cm-1": 98, "symmetry": "E (⊥ c)", "relative_intensity": 41, "raman_active": true, "kinetic_energy": "Ag 48%, Sr 20%, Te 20%"}, {"frequency_cm-1": 117, "symmetry": "E (⊥ c)", "relative_intensity": 20, "raman_active": true, "kinetic_energy": "Sr 77%"}, {"frequency_cm-1": 125, "symmetry": "A1 (∥ c)", "relative_intensity": 20, "raman_active": true, "kinetic_energy": "Te 59%, Ag 30%"}, {"frequency_cm-1": 148, "symmetry": "E (⊥ c)", "relative_intensity": 58, "raman_active": true, "kinetic_energy": "S 69%"}, {"frequency_cm-1": 156, "symmetry": "A1 (∥ c)", "relative_intensity": 10, "raman_active": true, "kinetic_energy": "Sr 82%"}, {"frequency_cm-1": 204, "symmetry": "A1 (∥ c)", "relative_intensity": 62, "raman_active": true, "kinetic_energy": "S 62%"}, {"frequency_cm-1": 220, "symmetry": "E (⊥ c)", "relative_intensity": 100, "raman_active": true, "kinetic_energy": "F 84%, Sr 16%", "motion": "stretches Sr–F"}, {"frequency_cm-1": 226, "symmetry": "B1", "relative_intensity": null, "raman_active": true, "kinetic_energy": "F 100%", "motion": "stretches Sr–F"}, {"frequency_cm-1": 283, "symmetry": "E (⊥ c)", "relative_intensity": 5, "raman_active": true, "kinetic_energy": "F 97%", "motion": "stretches Sr–F"}, {"frequency_cm-1": 295, "symmetry": "A1 (∥ c)", "relative_intensity": 69, "raman_active": true, "kinetic_energy": "F 71%, S 20%", "motion": "stretches Sr–F"}]}, "ground_state": {"method": "r²SCAN", "program": "dft", "energy_above_hull_meV_per_atom": 44, "magnetic_order": "none"}, "notes_on_the_results": {"notes": ["The Born charges, as means over directions and each element's atoms, are 0.96 for Ag, 2.86 for Sr, −1.89 for Te, −2.33 for S and −1.72 for F. A line's dipole needn't follow from the mean Born charges, since their principal values run from 0.60 to 1.26 for Ag, from −2.16 to −1.35 for Te, from −2.64 to −1.72 for S and from −2.35 to −1.37 for F."]}, "run_times": {"this_property": ["r²SCAN DFPT Γ-point phonons, permittivity and Born charges with their ground state (8 atoms, 128 k-points, 432-point k-mesh for the density and further k-points of its own for the field's response): 58 s on 16 vCPUs (Intel Xeon)."]}}